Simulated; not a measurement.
{"what": "the Si 2p and O 1s XPS lines at a defect", "defect": "Si in place of Hf", "place": "1.9 Å into the amorphous HfO₂ from interface 3, the second interface of SiO₂ with HfO₂", "stack": "HfO₂/SiO₂ on Si(001)", "model": "The clean cell has 289 atoms and is 10.9 × 10.9 Å in the plane. It repeats 16 Å of Si, 6 Å of amorphous SiO₂, 10 Å of amorphous HfO₂ and 6 Å of amorphous SiO₂, with no vacuum. The cell is a periodic stack of 16 Å of Si(001), at its own r²SCAN lattice in the plane, and 10 Å of amorphous HfO₂, of about 9.5 g/cm³, with 6 Å of amorphous SiO₂ between them on each side. The channel's two faces have 24 Si–O and 4 Si–H bonds, and 2 Si–Si between their own atoms. The film has just enough oxygen to close every shell. The learned potentials NEP89 and PET-MAD melted the film and cooled it over about 160 ps, with restraints that kept the faces' chosen bonds, the layers and a small dipole, and kept it from crystallising. It was chosen from several such quenches for a clean gap and a weak field in the channel, in r²SCAN. r²SCAN made and undid 24 defects in it, to let it settle, and relaxed its atoms and its period. A real interface has many local structures, and this is only one model.", "method": "XPS binding energies by ΔSCF in VASP 6.6.1, with plane waves to 420 eV and PAW potentials, in the screened hybrid HSE06, the meta-GGA r²SCAN and the GGA PBEsol, each self-consistent. A binding energy is the total energy with one core electron taken from one atom, less the ground state's, with the atoms held. The valence electrons relax about the hole. The hole is spherical and has no spin, and the other core electrons are frozen, so there are no multiplets, spin–orbit splittings, satellites or widths. The structures were relaxed beforehand in our DFT code's HSE06. The runs have the one k-point (¼, ¼, ¼). The electron leaves the cell, and the hole's periodic images are removed by this study's own solution of Komsa and Pasquarello's model, with the layers' calculated optical permittivities. That leaves a lone hole at its nearest interface, with the thick layer on each side going on for ever, and with any layer of under 8.5 Å between them as it is. No layer has free carriers. The defect has the lowest form that a search found near its site, from starts that were built by rule or proposed by learned potentials. It's named as it was built, and its bonds show what it became. Only a few of the added and near atoms have a hole. Most near ones were picked for a bond to an added atom or for the largest change of their potential in our DFT code, so they aren't typical. Each charge has the spin that a search for lower electronic states found in our DFT code, and keeps it with the hole. Of the charges that stayed at the defect, those given are up to three that HSE06 has lowest as the Fermi level crosses the gap of Si, with the one at its top, and the neutral one of a bare O vacancy. None under −4 was tried, and those over +4 only for some impurities and added protons. The defect's own images are removed by that model too, with static permittivities, and its cell is lined up with the clean stack at the far atoms. The PAW files are H, Hf_sv_GW, O and Si_GW. VASP's warning from BRMIX comes once, as a charged cell's run starts from neutral atoms' densities, and is harmless there. Where mixing didn't settle, a run went on by direct minimisation, and any error from FEXCP is that first try's.", "known_errors": "Against measurements, this study's HSE06 values (r²SCAN's at metals) were off on average by 0.32 eV (28.4%) in 55 shifts of atoms at interfaces or defects (with the right sign in 50 of the 51 of 0.3 eV or more), 0.33 eV (12.1%) in 16 shifts between layers (with the right sign in 16 of the 16 of 0.3 eV or more) and 0.42 eV (42% of a typical shift of 1 eV) in 38 lines counted from another element's or from a metal's Fermi level. Our marks are 25% with nine right signs in ten for each of the first two groups, and 0.5 eV for the third. By those, the first misses. Without GeO₂'s values, whose miss led us to change Ge's PAW file, the first group was 0.29 eV (26.6%) off, and the first misses. 49 more measured values have no calculated one. A measured peak's assignment to a bonding is itself often inferred, and some were measured on another shell, as Ga's and Ge's 3d. Of the shifts in the first two groups, Si's 36 were 0.20 eV (10.8%) off; O's 12 were 0.50 eV (32.1%) off. As a test of the frozen core, HSE06's shifts between gas molecules were set against all-electron ΔSCF in PySCF: Si 2p was, on average over 5 shifts, 0.26 eV (12%) too large; O 1s was, on average over 15 shifts, 0.02 eV (1%) off. In r²SCAN, a cell of twice the area moved six shifts in three clean stacks by up to 0.04 eV (4% of a shift of 1 eV), and a 4 × 4 mesh of k-points by up to 0.01. A shift between two layers includes this model's interface dipole. Its error can only be judged from the band offsets, which have the functional's own error too. In our DFT code's HSE06 its barrier for holes from Si into amorphous SiO₂, as a mean over its interfaces, is 0.61 eV (14%) under the median of 4 laboratories' measurements. In our DFT code's HSE06 its barrier for holes from amorphous HfO₂ into amorphous SiO₂, as a mean over its interfaces, is 0.54 eV (53%) under the median of 2 laboratories' measurements. Over this study's defects the size checks average 0.02, 0.03 and 0.07 eV at charges 0, ±1 and ±2 (about 9, 3 and 6% of the initial-state changes), though far-reaching forms have none. At ±3 and ±4, where few have one, the correction for the defect's images averages 0.4 eV (25%). No higher charge has one, so those are the least sure. ", "notes": ["With the defect in charge 0, 6 bonds beyond the defect's own atoms have formed or broken, so the changes include a rearrangement of the stack.", "A hole and its periodic images can pull an empty level under the filled ones, and the lowest state then has electrons in that level, which sudden photoemission need not put there. Where that happened or was likely, or the run didn't settle, the value is instead that of the state which direct minimisation reaches from the ground state's orbitals, with no empty bands, of which VASP warns. That is so in PBEsol for O212 in the clean stack, O142 in the clean stack and Si290 in charge 0, and in r²SCAN and PBEsol for O247 in the clean stack."], "conventions": "A shift is positive where the binding energy is higher, and counts from a layer's mean line in the clean stack: Si 2p from that of the Si and O 1s from that of the amorphous SiO₂ between interfaces 1 and 2. A mean line is that of the layer's regular inner atoms, with their mean initial state and the mean screening of up to three of them. A shift's initial-state part is that of the core's Kohn–Sham level in the ground state, and its final-state part is the rest, which comes from how the hole is screened. Each binding energy is calculated as a difference from the same line in a gas, and put on an absolute scale by the measured Si 2p at 107.3 eV in SiH₄ (as given in Ozaki, arXiv:1607.05544, 2016) and O 1s at 539.9 eV in H₂O (as given in Huang, J. Chem. Theory Comput., 20, 7990, 2024). A shift uses no measured value. The valence edge of Si is its bulk's, at the layer's middle in the clean stack, in each functional's own bands, and a crystal's includes spin–orbit coupling. Its distance from this cell's last filled level is our DFT code's, with r²SCAN's for PBEsol. A measurement from the Fermi level is higher by that level's height over the edge. An IAO charge is an atom's charge in our DFT code's intrinsic atomic orbitals, in HSE06, without the hole. Atoms keep their numbers in the clean stack. A depth counts from the plane that divides two layers, which an interface's own atoms can lie on either side of. Interface 1 is the upper (001) face of Si under SiO₂. Interface 2 is the first interface of SiO₂ with HfO₂. Interface 3 is the second interface of SiO₂ with HfO₂. Interface 4 is the lower (001) face of Si under SiO₂. Added atoms follow the last. A change is an atom's binding energy with the defect, less its own in the clean stack. Places in Å count from the defect's centre, with z across the layers.", "mean_lines_of_the_clean_stack": [{"line": "Si 2p", "layer": "Si", "inner_atoms": 64, "of_which_a_hole_counts_in_the_mean": 1, "shift_eV": "the zero", "Si 2p binding energy from the valence edge of Si, eV": {"HSE06": 99.13, "r²SCAN": 99.28, "PBEsol": 99.59}, "standard_deviation_of_their_initial_state_shifts_in_PBEsol_eV": 0.07, "slope_of_the_layer's_initial_state_shifts_along_z_in_PBEsol_eV_per_nm": 0.03, "part of the line that is screening by the other layers, in the continuum model, eV": 0.02}, {"line": "Si 2p", "layer": "amorphous SiO₂ between interfaces 1 and 2", "inner_atoms": 9, "of_which_a_hole_counts_in_the_mean": 3, "shift_eV": {"HSE06": 3.74, "r²SCAN": 3.83, "PBEsol": 3.45}, "Si 2p binding energy from the valence edge of Si, eV": {"HSE06": 102.87, "r²SCAN": 103.11, "PBEsol": 103.04}, "standard_deviation_of_their_initial_state_shifts_in_PBEsol_eV": 0.21, "slope_of_the_layer's_initial_state_shifts_along_z_in_PBEsol_eV_per_nm": -0.34, "part of the line that is screening by the other layers, in the continuum model, eV": -0.54}, {"line": "O 1s", "layer": "amorphous SiO₂ between interfaces 1 and 2", "inner_atoms": 14, "of_which_a_hole_counts_in_the_mean": 3, "shift_eV": "the zero", "O 1s binding energy from the valence edge of Si, eV": {"HSE06": 531.96, "r²SCAN": 532.28, "PBEsol": 532.44}, "standard_deviation_of_their_initial_state_shifts_in_PBEsol_eV": 0.16, "slope_of_the_layer's_initial_state_shifts_along_z_in_PBEsol_eV_per_nm": -0.34, "part of the line that is screening by the other layers, in the continuum model, eV": -0.54}, {"line": "O 1s", "layer": "amorphous HfO₂", "inner_atoms": 27, "of_which_a_hole_counts_in_the_mean": 3, "shift_eV": {"HSE06": -1.33, "r²SCAN": -1.4, "PBEsol": -1.32}, "O 1s binding energy from the valence edge of Si, eV": {"HSE06": 530.63, "r²SCAN": 530.88, "PBEsol": 531.12}, "standard_deviation_of_their_initial_state_shifts_in_PBEsol_eV": 0.23, "slope_of_the_layer's_initial_state_shifts_along_z_in_PBEsol_eV_per_nm": 0.02, "part of the line that is screening by the other layers, in the continuum model, eV": 0.01}, {"line": "Si 2p", "layer": "amorphous SiO₂ between interfaces 3 and 4", "inner_atoms": 8, "of_which_a_hole_counts_in_the_mean": 3, "shift_eV": {"HSE06": 3.92, "r²SCAN": 4.01, "PBEsol": 3.61}, "Si 2p binding energy from the valence edge of Si, eV": {"HSE06": 103.06, "r²SCAN": 103.29, "PBEsol": 103.2}, "standard_deviation_of_their_initial_state_shifts_in_PBEsol_eV": 0.54, "slope_of_the_layer's_initial_state_shifts_along_z_in_PBEsol_eV_per_nm": -0.11, "part of the line that is screening by the other layers, in the continuum model, eV": -0.56}, {"line": "O 1s", "layer": "amorphous SiO₂ between interfaces 3 and 4", "inner_atoms": 16, "of_which_a_hole_counts_in_the_mean": 3, "shift_eV": {"HSE06": 0.06, "r²SCAN": 0.05, "PBEsol": 0.03}, "O 1s binding energy from the valence edge of Si, eV": {"HSE06": 532.02, "r²SCAN": 532.33, "PBEsol": 532.47}, "standard_deviation_of_their_initial_state_shifts_in_PBEsol_eV": 0.33, "slope_of_the_layer's_initial_state_shifts_along_z_in_PBEsol_eV_per_nm": -0.11, "part of the line that is screening by the other layers, in the continuum model, eV": -0.53}], "the_same_atoms_in_the_clean_stack": [{"atom": "O147", "place": "0.1 Å into the amorphous SiO₂ from interface 3", "bonds_angstrom": {"Si211": 1.612, "Hf206": 2.011}, "bond_angles_degrees": [141], "iao_charge": -0.88, "O 1s shift, eV": {"HSE06": -1.35, "r²SCAN": -1.36, "PBEsol": -1.32}, "parts_of_PBEsol's_shift_eV": {"initial_state": -0.69, "final_state": -0.63}}, {"atom": "O133", "place": "0.6 Å into the amorphous HfO₂ from interface 3", "bonds_angstrom": {"Si224": 1.645, "Hf206": 2.223, "Hf126": 2.408, "Hf202": 2.582}, "iao_charge": -0.88, "O 1s shift, eV": {"HSE06": -0.15, "r²SCAN": -0.22, "PBEsol": -0.2}, "parts_of_PBEsol's_shift_eV": {"initial_state": 0.59, "final_state": -0.79}}], "with_the_defect": [{"charge": "0", "net_spin_moment_mu_B": 0, "Fermi levels at which our DFT code's HSE06 has it lowest of the charges that stayed at the defect, in eV over the valence edge of Si where that layer comes nearest, in a gap of 1.13 eV": [0.0, 1.13], "place": "1.9 Å into the amorphous HfO₂ from interface 3", "new_bonds_angstrom": {"Hf126–O207": 2.21, "O147–Si290": 1.66, "O153–Si290": 1.66, "O233–Si290": 1.61, "O261–Hf268": 2.17, "O281–Si290": 1.65}, "broken_bonds_angstrom": {"Hf141–O233": 3.1, "O146–Hf148": 2.86, "Hf150–O261": 2.86, "Hf250–O258": 2.84}, "atoms_with_a_hole": [{"atom": "Si290", "which": "added", "place": "1.9 Å into the amorphous HfO₂ from interface 3", "bonds_angstrom": {"O233": 1.61, "O281": 1.647, "O147": 1.655, "O153": 1.658}, "iao_charge": 1.74, "Si 2p shift, eV": {"HSE06": 3.55, "r²SCAN": 3.62, "PBEsol": 3.23}, "parts_of_PBEsol's_shift_eV": {"initial_state": 1.48, "final_state": 1.75}}, {"atom": "O147", "which": "bonded to the added Si", "place": "0.4 Å into the amorphous HfO₂ from interface 3", "bonds_angstrom": {"Si290": 1.655, "Si211": 1.669}, "bond_angles_degrees": [130], "iao_charge": -0.91, "O 1s shift, eV": {"HSE06": 0.08, "r²SCAN": 0.06, "PBEsol": 0.03}, "parts_of_PBEsol's_shift_eV": {"initial_state": 0.24, "final_state": -0.21}, "change_eV": {"HSE06": 1.43, "r²SCAN": 1.42, "PBEsol": 1.35}, "parts_of_PBEsol's_change_eV": {"initial_state": 0.93, "final_state": 0.42}}, {"atom": "O133", "which": "3.3 Å from the defect's centre", "place": "0.4 Å into the amorphous HfO₂ from interface 3", "bonds_angstrom": {"Si224": 1.607, "Hf126": 2.15, "Hf202": 2.319}, "bond_angles_degrees": [97, 107, 135], "iao_charge": -0.88, "O 1s shift, eV": {"HSE06": -0.96, "r²SCAN": -1.02, "PBEsol": -0.96}, "parts_of_PBEsol's_shift_eV": {"initial_state": -0.34, "final_state": -0.62}, "change_eV": {"HSE06": -0.81, "r²SCAN": -0.8, "PBEsol": -0.76}, "parts_of_PBEsol's_change_eV": {"initial_state": -0.93, "final_state": 0.17}}], "near_atoms_angstrom": {"Si290": [0.0, 0.0, 0.0], "O233": [1.23, 1.01, -0.26], "O281": [0.21, -1.17, -1.14], "O147": [-0.33, -0.54, 1.53], "O153": [-1.29, 1.0, -0.29], "Si211": [-1.7, -0.38, 2.46], "Hf122": [-1.63, 1.78, -2.16], "O207": [2.01, -2.49, 0.54], "O133": [2.99, 0.13, 1.47], "O210": [-2.28, 1.09, 2.22], "O244": [-0.46, 0.69, -3.32], "Hf202": [2.85, 2.03, 0.15], "Hf268": [0.08, -1.31, -3.4], "Hf250": [-2.37, 2.61, 0.97], "Hf287": [1.46, -3.1, -1.34], "O134": [-2.69, -1.59, 2.0], "O246": [0.01, 3.07, -2.08]}, "PBEsol's initial-state changes of the near atoms' lines, with no hole, eV": {"O233 1s": 0.04, "O281 1s": 0.1, "O147 1s": 0.93, "O153 1s": 0.45, "Si211 2p": 0.67, "Hf122 4f": -0.03, "O207 1s": -0.12, "O133 1s": -0.93, "O210 1s": 0.24, "O244 1s": 0.1, "Hf202 4f": 0.11, "Hf268 4f": 0.09, "Hf250 4f": 0.08, "Hf287 4f": 0.2, "O134 1s": 0.14, "O246 1s": 0.23}}], "agreement_of_the_functionals_on_the_changes": {"margin": 0.1, "all methods": {"on_each_atom's_sign": {"agree": 2, "disagree": 0}, "on_each_pair's_order": {"agree": 1, "disagree": 0}}, "r²SCAN against HSE06": {"on_each_atom's_sign": {"agree": 2, "disagree": 0}, "on_each_pair's_order": {"agree": 1, "disagree": 0}, "mean_difference": 0.0, "mean_absolute_difference_as_percent_of_the_mean_size": 0.9, "mean_absolute_difference_in_changes_between_atoms_as_percent_of_their_mean_size": 0.9}, "PBEsol against HSE06": {"on_each_atom's_sign": {"agree": 2, "disagree": 0}, "on_each_pair's_order": {"agree": 1, "disagree": 0}, "mean_difference": -0.015, "mean_absolute_difference_as_percent_of_the_mean_size": 5.8, "mean_absolute_difference_in_changes_between_atoms_as_percent_of_their_mean_size": 5.8}}, "median minutes for one hole on 32 CPUs, with each functional starting from the last one's orbitals": {"PBEsol": 8.6, "r²SCAN": 9.7, "HSE06": 66.5}, "run_times": ["single points of the ground state in VASP, in PBEsol, then r²SCAN, then HSE06, 2 runs (289 atoms): 3,734 to 4,822 s each on 32 vCPUs (AMD EPYC).", "single points with a core hole in VASP, in PBEsol, then r²SCAN, then HSE06, 21 runs (289 atoms): 2,865 to 15,198 s each on 32 vCPUs (AMD EPYC, Intel Xeon).", "single points with a core hole and no empty bands in VASP, from PBEsol's ground state, in PBEsol, 3 runs (289 atoms): 445 to 463 s each on 32 vCPUs (AMD EPYC, Intel Xeon).", "single points with a core hole and no empty bands in VASP, from PBEsol's ground state, in PBEsol, then r²SCAN (289 atoms): 1,082 s on 32 vCPUs (AMD EPYC)."]}